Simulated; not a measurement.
{"formula": "MoFe5", "space_group": "F-43m", "property": "electric field gradients and quadrupole couplings", "method": {"name": "r²SCAN", "program": "dft", "known_error": "In our tests on 74 crystals, none a known magnet or with a U, 83 quadrupole couplings lay typically 10% from the measured ones, but small ones can be far off, and in four salts with nearly degenerate d orbitals Fe's Mössbauer splittings were mostly 1.6 to 3 times too large."}, "notes": ["The gradients are for atoms at rest. Vzz is the tensor's principal value of largest size. A site's number counts its element's sites in the structure's order.", "The gradients are those of the magnetic state, whose order, uneven filling of the orbitals or slight distortion can give a site a gradient or an asymmetry that the structure's symmetry forbids. Where it makes a site's atoms differ, the largest is given.", "The remaining notes are on the crystal's structure and ground state.", "r²SCAN puts the magnetic metals Cr, Fe and Co too low in energy beside many of their compounds, so one that has been made can seem unstable, most of all where that element is among its competing phases.", "r²SCAN can give a metal moments that are too large, or that the real one lacks, and can choose the wrong order."], "structure": {"cell": {"a": 6.693}, "sites": [["Mo", "4a", 0, 0, 0], ["Fe", "4c", 0.25, 0.25, 0.25], ["Fe", "16e", 0.6249, 0.6249, 0.6249]], "relaxed_in": "r²SCAN", "starting_structure": "a calculated one from the Alexandria database"}, "values": {"sites": {"Mo": {"Vzz_1e21_V_per_m2": 0.0}, "Fe1": {"Vzz_1e21_V_per_m2": 0.0}, "Fe2": {"Vzz_1e21_V_per_m2": -6.64, "asymmetry": 0.0, "Vzz_axis": "along ⟨111⟩"}}}, "ground_state": {"method": "r²SCAN", "program": "dft", "energy_above_hull_meV_per_atom": 173, "magnetic_order": "ferrimagnetic"}, "notes_on_the_results": {"notes": ["By Löwdin's projections, Fe2's d orbitals hold 6.79 electrons, and dxy + dx²−y² − (dxz + dyz)/2 − dz² is −0.13, with z along the axis of Vzz. These counts move charge from anions to cations, so they compare only between sites with like neighbours, and to about 0.03 electron. A positive imbalance makes Vzz more positive, but uneven p orbitals, which aren't counted, often outweigh it."]}, "run_times": {"this_property": ["r²SCAN single point with electric field gradients, 2 runs (6 atoms, spin-polarised): 2.7 min (14×14×14 k-mesh) and 4.3 min (17×17×17 k-mesh) on 4 vCPUs (Intel Xeon).", "r²SCAN single point (6 atoms, 11×11×11 k-mesh, spin-polarised): 43 s on 4 vCPUs (AMD EPYC).", "Together these used 31 vCPU-minutes."]}}